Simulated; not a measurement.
{"material": "ZrO2 with Al on 12.5% of the cation sites and compensating vacancies on 3.12% of the O sites, with the dopants filling adjacent cation planes in turn, normal to the polar phase's a axis, stress-free", "wanted": "its permittivity, stiffness and piezoelectric constants", "series": ["ZrO2 with 4 Al on cation sites and 2 anion vacancies, in a cell of 32 formula units, stress-free: the dopants' arrangement changes", "ZrO2 with 4 X on cation sites and 2 anion vacancies, in a cell of 32 formula units, with the dopants filling adjacent cation planes in turn, normal to the polar phase's a axis, stress-free: the element X changes"], "method": "Plane-wave PAW DFT in our DFT code, at 0 K, in a neutral periodic cell of 32 formula units, Zr28Al4O62, with a smooth cutoff centred at 570 eV (510 in HSE06). Structures were searched with the learned potential PET-MAD, and relaxed on the forces of r²SCAN+rVV10. Vacancies and guest anions are on the lowest sites that a search of each stress-free phase found. The search for the tetragonal phase leans against forms in which Hf and Zr lose their eighth bond, so such a form can lie lower. The cell's edges are relaxed and its angles held, but for the monoclinic one. Values in r²SCAN, PBEsol, LDA and HSE06 are each relaxed again in that functional, on its own lattice. Gaps are between the last filled and the first empty level on four k-points that include Γ, after a search for lower electronic states. Optical permittivities and Born charges are by perturbation theory, on k-points that our DFT code refines. The ions' harmonic response, the stiffness and the Berry phases are by finite differences on the k-point (¼, ¼, ¼), and in HSE06 on those four points.", "definitions": "Permittivities are relative and at fixed strain, stiffnesses are at fixed field, and piezoelectric constants are the proper ones. All are those of one domain, with no part from moving walls, hopping defects or a change of phase. Axes 1, 2 and 3 are x, y and z, which lie along or near each cell's a, b and c. In the polar phase a is the long axis, and c points along the polarisation as counted from the fluorite structure. The tetragonal phase has a cell like the fluorite's, and its fourfold axis is that of its largest shift, which is usually a. d33f is along c, with the plane across it clamped. A mean is a third of the trace. The effective polar frequency is that at which one vibration with all the Born charges' strength would give the ions' part of the permittivity. The shifts are means along axis 3, for a field or a strain along it, and linearity is tested only there. Coordinations are Hoppe's effective ones.", "known_errors": ["Mean errors of r²SCAN+rVV10 against measurements at room temperature, with marks that were set beforehand: monoclinic and polar fluorites' static permittivity, 17% on 4 values (mark 25%); bulk yttria-stabilised zirconia's static permittivity, 21% on 4 values (mark 20%) and 44% on 1 change with doping, which misses; doped tetragonal and cubic films' static permittivity, 41% on 6 values (mark 25%), which misses; yttria-stabilised zirconia's optical permittivity, 9% on 1 value (mark 10%).", "For HfO2 and its alloys alone, the sizes were off by these amounts: static permittivity −31 to +145% (8 values).", "For ZrO2 and its alloys alone, the sizes were off by these amounts: static permittivity −11 to +27% (6 values); optical permittivity +9% (1 value).", "Laboratories differ by up to about half on these permittivities. Stiffnesses, piezoelectric constants, strained films and uncompensated vacancies weren't checked against measurements.", "Against denser k-meshes, in one or two doped cells, the semilocal permittivities, stiffnesses and e33 moved by 0.2% at most, and the shears' e by under 2%, but the one k-point splits tetragonal HfO2's two equal principal values by up to 6%.", "In 16 polar cells VASP, along our DFT code's patterns of shifts, differed on average by 2.9% in the ions' part of ε33, 3.7% in e33 and 0.6% in C33.", "In 3 doped hafnias, the standard deviation between two or three quasi-random arrangements was 0 to 2% in the monoclinic phase's mean static permittivity, 1 to 5% in the polar one's, 18 to 39% in the tetragonal one's and 7 to 43% in e33.", "In 5 doped zirconias, the standard deviation between two or three quasi-random arrangements was 0 to 1% in the monoclinic phase's mean static permittivity, 1 to 10% in the polar one's, 2 to 7% in the tetragonal one's and 3 to 32% in e33."], "doubts": ["Some of these results are doubtful; see the notes after them."], "phases": {"polar orthorhombic (Pca2₁)": {"mean_static_permittivity": {"r²SCAN+rVV10": 32.6, "PBEsol": 36.6, "HSE06": 39.9}, "static_permittivity_11_22_33": {"r²SCAN+rVV10": [20.0, 29.8, 48.0], "PBEsol": [21.2, 32.3, 56.2], "HSE06": [20.4, 31.0, 68.4]}, "mean_optical_permittivity": {"r²SCAN+rVV10": 4.81, "PBEsol": 5.24, "HSE06": 4.47}, "e33_C_per_m2": {"r²SCAN+rVV10": -1.51, "PBEsol": -1.6}, "e31_C_per_m2": {"r²SCAN+rVV10": 0.12, "PBEsol": 0.66}, "e32_C_per_m2": {"r²SCAN+rVV10": -2.52, "PBEsol": -2.75}, "e15_C_per_m2": {"r²SCAN+rVV10": 0.02, "PBEsol": 0.03}, "e24_C_per_m2": {"r²SCAN+rVV10": 1.11, "PBEsol": 1.21}, "d33_pm_per_V": {"r²SCAN+rVV10": -3.5, "PBEsol": -4.9}, "d31_pm_per_V": {"r²SCAN+rVV10": 5.5, "PBEsol": 10.0}, "d32_pm_per_V": {"r²SCAN+rVV10": -9.4, "PBEsol": -12.8}, "d15_pm_per_V": {"r²SCAN+rVV10": 0.1, "PBEsol": 0.1}, "d24_pm_per_V": {"r²SCAN+rVV10": 16.9, "PBEsol": 19.9}, "d33f_pm_per_V": {"r²SCAN+rVV10": -4.79, "PBEsol": -5.65}, "C11_C22_C33_GPa": {"r²SCAN+rVV10": [312, 377, 379], "PBEsol": [297, 362, 365]}, "C23_C13_C12_GPa": {"r²SCAN+rVV10": [137, 105, 137], "PBEsol": [132, 105, 136]}, "C44_C55_C66_GPa": {"r²SCAN+rVV10": [67, 49, 83], "PBEsol": [62, 42, 78]}, "Hill_bulk_and_shear_moduli_GPa": {"r²SCAN+rVV10": [200, 81], "PBEsol": [194, 74]}, "gap_eV": {"r²SCAN+rVV10": 4.17, "PBEsol": 3.69, "HSE06": 5.39}, "lattice_constants_A": {"r²SCAN+rVV10": [5.219, 5.023, 5.071], "PBEsol": [5.205, 5.017, 5.062], "HSE06": [5.223, 5.018, 5.07]}, "no_value": {"r²SCAN": "It relaxed to a structure nearer to the tetragonal phase. It ended 0.32 Å rms from the pure tetragonal phase, with 2 atoms over 0.7 Å from its sites, and 25% of the way to the polar phase.", "LDA": "It relaxed to a structure nearer to the tetragonal phase. It ended 0.27 Å rms from the pure tetragonal phase, with 0 atoms over 0.7 Å from its sites, and 17% of the way to the polar phase.", "HSE06": "It's unstable against some strain, so nothing that rests on its stiffness is given."}, "what_explains_them_in_r²SCAN+rVV10": {"volume_per_cation_site_A3": 33.24, "density_g_per_cm3": 5.705, "by_element": {"Al": {"coordination": 5.1, "bond_A": 1.897, "bader_charge_e": 2.59, "mean_born_charge_e": 3.32, "shift_against_O_pm_per_MV_per_cm": 3.88, "shift_against_O_pm_per_percent_of_strain": -0.66}, "Zr": {"coordination": 6.4, "bond_A": 2.131, "bader_charge_e": 2.68, "mean_born_charge_e": 5.29, "shift_against_O_pm_per_MV_per_cm": 8.34, "shift_against_O_pm_per_percent_of_strain": -1.07}, "O": {"coordination": 3.2, "bond_A": 2.098, "bader_charge_e": -1.38, "mean_born_charge_e": -2.6}}, "largest_shear_stress_that_the_held_shape_leaves_GPa": 1.5, "anions'_mean_polar_shift_A": 0.181, "vacancies'_and_guest_anions'_sites": [{"what": "anion vacancy", "bonded_sites": ["Al", "Al", "Zr", "Zr"], "nearest_dopant_A": 2.1, "nearest_vacancy_A": 2.8}, {"what": "anion vacancy", "bonded_sites": ["Al", "Zr", "Zr"], "nearest_dopant_A": 2.2, "nearest_vacancy_A": 2.8}], "effective_polar_frequency_per_cm": 254, "ions'_part_of_the_permittivity_33": {"linear": 43.1, "between fields of ±1 MV/cm": 164.1}, "with_the_ions_clamped": {"e33_C_per_m2": 0.45, "C33_GPa": 439}, "ions'_part_of_e33_C_per_m2": {"linear": -1.97, "between strains of ±0.5%": -1.99}}}, "tetragonal (P4₂/nmc)": {"mean_static_permittivity": {"r²SCAN+rVV10": 35.0, "r²SCAN": 36.3, "PBEsol": 36.5, "LDA": 33.2, "HSE06": 36.0}, "static_permittivity's_principal_values": {"r²SCAN+rVV10": [18.9, 40.3, 45.7], "r²SCAN": [18.6, 41.4, 48.8], "PBEsol": [19.9, 40.7, 48.8], "LDA": [20.1, 39.3, 40.2], "HSE06": [18.4, 39.0, 50.6]}, "mean_optical_permittivity": {"r²SCAN+rVV10": 4.81, "r²SCAN": 4.77, "PBEsol": 5.23, "LDA": 5.26, "HSE06": 4.45}, "Hill_bulk_and_shear_moduli_GPa": {"r²SCAN+rVV10": [145, 54]}, "gap_eV": {"r²SCAN+rVV10": 4.28, "r²SCAN": 4.32, "PBEsol": 3.83, "LDA": 3.82, "HSE06": 5.55}, "lattice_constants_A": {"r²SCAN+rVV10": [5.171, 5.049, 5.07], "r²SCAN": [5.203, 5.066, 5.084], "PBEsol": [5.16, 5.044, 5.061], "LDA": [5.091, 5.0, 5.018], "HSE06": [5.191, 5.054, 5.072]}, "share_of_Hf_and_Zr_with_eight_bonds_of_those_that_vacancies_allow": {"r²SCAN+rVV10": 0.86, "r²SCAN": 0.52, "PBEsol": 0.81, "LDA": 1.0, "HSE06": 0.43}, "what_explains_them_in_r²SCAN+rVV10": {"volume_per_cation_site_A3": 33.09, "density_g_per_cm3": 5.73, "by_element": {"Al": {"coordination": 4.9, "bond_A": 1.887, "bader_charge_e": 2.59, "mean_born_charge_e": 3.25, "shift_against_O_pm_per_MV_per_cm": 0.29}, "Zr": {"coordination": 6.3, "bond_A": 2.134, "bader_charge_e": 2.69, "mean_born_charge_e": 5.29, "shift_against_O_pm_per_MV_per_cm": 1.66}, "O": {"coordination": 3.1, "bond_A": 2.094, "bader_charge_e": -1.38, "mean_born_charge_e": -2.6}}, "largest_shear_stress_that_the_held_shape_leaves_GPa": 1.4, "anions'_mean_tetragonal_shift_along_a_b_c_A": [0.29, 0.0, 0.0], "vacancies'_and_guest_anions'_sites": [{"what": "anion vacancy", "bonded_sites": ["Al", "Al", "Zr", "Zr"], "nearest_dopant_A": 2.1, "nearest_vacancy_A": 3.3}, {"what": "anion vacancy", "bonded_sites": ["Al", "Zr", "Zr", "Zr"], "nearest_dopant_A": 2.1, "nearest_vacancy_A": 3.3}], "effective_polar_frequency_per_cm": 244, "ions'_part_of_the_permittivity_33": {"linear": 36.6, "between fields of ±1 MV/cm": 37.0}}}, "monoclinic (P2₁/c)": {"mean_static_permittivity": {"r²SCAN+rVV10": 19.1, "r²SCAN": 19.3, "PBEsol": 19.8, "LDA": 19.1, "HSE06": 18.8}, "static_permittivity's_principal_values": {"r²SCAN+rVV10": [15.7, 20.0, 21.6], "r²SCAN": [16.0, 20.2, 21.7], "PBEsol": [16.4, 20.7, 22.3], "LDA": [15.7, 20.2, 21.5], "HSE06": [15.5, 19.8, 21.1]}, "mean_optical_permittivity": {"r²SCAN+rVV10": 4.66, "r²SCAN": 4.61, "PBEsol": 5.05, "LDA": 5.05, "HSE06": 4.3}, "Hill_bulk_and_shear_moduli_GPa": {"r²SCAN+rVV10": [138, 75]}, "gap_eV": {"r²SCAN+rVV10": 4.08, "r²SCAN": 4.07, "PBEsol": 3.54, "LDA": 3.56, "HSE06": 5.27}, "lattice_constants_A": {"r²SCAN+rVV10": [5.243, 5.122, 5.158], "r²SCAN": [5.285, 5.142, 5.158], "PBEsol": [5.245, 5.117, 5.147], "LDA": [5.183, 5.075, 5.113], "HSE06": [5.291, 5.137, 5.135]}, "what_explains_them_in_r²SCAN+rVV10": {"angles_deg": [90.0, 90.0, 99.5], "volume_per_cation_site_A3": 34.15, "density_g_per_cm3": 5.553, "by_element": {"Al": {"coordination": 5.2, "bond_A": 1.909, "bader_charge_e": 2.59, "mean_born_charge_e": 3.34, "shift_against_O_pm_per_MV_per_cm": 0.68}, "Zr": {"coordination": 6.5, "bond_A": 2.133, "bader_charge_e": 2.68, "mean_born_charge_e": 5.19, "shift_against_O_pm_per_MV_per_cm": 0.59}, "O": {"coordination": 3.3, "bond_A": 2.099, "bader_charge_e": -1.38, "mean_born_charge_e": -2.56}}, "largest_shear_stress_that_the_held_shape_leaves_GPa": 0.2, "vacancies'_and_guest_anions'_sites": [{"what": "anion vacancy", "bonded_sites": ["Al", "Al", "Zr"], "nearest_dopant_A": 2.0, "nearest_vacancy_A": 2.8}, {"what": "anion vacancy", "bonded_sites": ["Al", "Al", "Zr"], "nearest_dopant_A": 2.0, "nearest_vacancy_A": 2.8}], "effective_polar_frequency_per_cm": 346, "ions'_part_of_the_permittivity_33": {"linear": 15.6, "between fields of ±1 MV/cm": 15.6}}}}, "changes": {"from": "ZrO2 with Al on 12.5% of the cation sites and compensating vacancies on 3.12% of the O sites, stress-free", "the tetragonal phase's mean static permittivity": {"r²SCAN+rVV10": 8.5, "r²SCAN": 8.5, "PBEsol": 8.4, "LDA": 7.2, "HSE06": 8.8, "methods_agree_on_the_sign": "yes", "note": "In at least one method the other case's tetragonal cell is far from its pure phase."}, "the monoclinic phase's mean static permittivity": {"r²SCAN+rVV10": -0.4, "r²SCAN": -1.2, "PBEsol": -0.3, "LDA": 0.2, "HSE06": -0.3, "methods_agree_on_the_sign": "too close to tell"}}, "r²SCAN+rVV10_structure_of_the_polar_phase": {"cell_A": [[10.438, 0.0, 0.0], [0.0, 10.047, 0.0], [0.0, 0.0, 10.142]], "fractional_positions": {"Al": "0.9766 0.0067 0.9926; 0.9755 0.0349 0.4592; 0.0290 0.7619 0.8102; 0.0323 0.2410 0.2219", "Zr": "0.0097 0.7730 0.2685; 0.9954 0.4888 0.0077; 0.9803 0.4860 0.4824; 0.0126 0.2496 0.7445; 0.7658 0.9989 0.7467; 0.7674 0.0027 0.2410; 0.7512 0.7572 0.9920; 0.7362 0.7396 0.4804; 0.7761 0.4963 0.7528; 0.7607 0.4902 0.2443; 0.7436 0.2574 0.0037; 0.7321 0.2551 0.5039; 0.4946 0.9900 0.9987; 0.4917 0.9870 0.5013; 0.5196 0.7498 0.7510; 0.5072 0.7497 0.2465; 0.4873 0.4890 0.0047; 0.4722 0.4911 0.4997; 0.5150 0.2605 0.7552; 0.5052 0.2556 0.2495; 0.2605 0.9828 0.7535; 0.2639 0.9990 0.2568; 0.2410 0.7591 0.0148; 0.2359 0.7672 0.5101; 0.2600 0.4899 0.7590; 0.2390 0.4976 0.2504; 0.2362 0.2426 0.9964; 0.2268 0.2502 0.4968", "O": "0.8685 0.8503 0.8403; 0.8625 0.8827 0.3878; 0.9074 0.8616 0.1137; 0.9352 0.6086 0.8457; 0.8475 0.6167 0.5957; 0.8942 0.6236 0.3455; 0.8286 0.5916 0.0811; 0.8683 0.3612 0.8777; 0.8848 0.3559 0.6244; 0.8388 0.3817 0.3892; 0.8958 0.3471 0.1358; 0.9333 0.0921 0.8322; 0.8334 0.0799 0.5700; 0.9315 0.1192 0.3106; 0.8239 0.0842 0.0609; 0.6183 0.8900 0.8694; 0.6589 0.8773 0.6180; 0.6078 0.8823 0.3676; 0.6495 0.8846 0.1196; 0.6786 0.6490 0.8315; 0.5720 0.6479 0.5784; 0.6530 0.6341 0.3339; 0.5797 0.6505 0.0789; 0.6173 0.3898 0.8797; 0.6377 0.3923 0.6289; 0.5931 0.3804 0.3807; 0.6357 0.3864 0.1276; 0.6813 0.1558 0.8301; 0.5756 0.1453 0.5891; 0.6771 0.1519 0.3322; 0.5790 0.1490 0.0847; 0.3618 0.8531 0.8780; 0.3942 0.8592 0.6294; 0.3567 0.8603 0.3793; 0.3971 0.8622 0.1244; 0.4270 0.5919 0.8334; 0.3105 0.6030 0.5971; 0.3988 0.6061 0.3410; 0.3293 0.5982 0.0923; 0.3651 0.3545 0.8769; 0.3818 0.3535 0.6254; 0.3414 0.3673 0.3753; 0.3837 0.3584 0.1264; 0.4278 0.0915 0.8292; 0.3107 0.0809 0.5753; 0.4273 0.0987 0.3409; 0.3300 0.0924 0.0837; 0.1015 0.8930 0.9157; 0.1238 0.8296 0.6673; 0.1023 0.9107 0.4058; 0.1586 0.8590 0.1656; 0.1684 0.6466 0.8579; 0.1354 0.6351 0.3953; 0.0853 0.6231 0.1331; 0.1130 0.3839 0.8694; 0.1314 0.4021 0.6133; 0.0834 0.3793 0.3520; 0.1393 0.3704 0.1181; 0.1822 0.1525 0.8157; 0.0650 0.1481 0.5660; 0.1772 0.1632 0.3156; 0.0730 0.1327 0.0737"}}, "notes_on_the_results": {"doubts": ["In every method the polar cell lies 33 to 36% of the way from the pure phase to the tetragonal phase, so its piezoelectric constants can be far from an undistorted one's.", "In HSE06 the polar cell would deform if it were wholly free, so its permittivity is only that of a held cell.", "The polar phase's ions don't respond linearly to fields of ±1 MV/cm in r²SCAN+rVV10, so its linear values may hold only for much smaller ones.", "In r²SCAN and HSE06 the tetragonal cell has distorted with the cell's own period, and only 43 to 52% of the Hf and Zr that could have eight bonds keep them. That can halve its permittivity. The other methods are in a less distorted form."]}, "run_times": ["one phase's search with PET-MAD, and its r²SCAN+rVV10 relaxations in our DFT code, 6 runs (94 atoms): 492 to 3,019 s each on 8 vCPUs (Intel Xeon).", "r²SCAN+rVV10 relaxations and responses to fields and strains, for 3 phases, in our DFT code (94 atoms): 2,906 s on 16 vCPUs (AMD EPYC).", "the phases relaxed again in r²SCAN, in our DFT code, with steps from PET-MAD (94 atoms): 526 s on 8 vCPUs (Intel Xeon).", "r²SCAN relaxations and responses to fields and strains, for 2 phases, in our DFT code (94 atoms): 1,300 s on 16 vCPUs (Intel Xeon).", "the phases relaxed again in PBEsol, in our DFT code, with steps from PET-MAD (94 atoms): 90 s on 8 vCPUs (Intel Xeon).", "PBEsol relaxations and responses to fields and strains, for 3 phases, in our DFT code (94 atoms): 2,000 s on 16 vCPUs (Intel Xeon).", "the phases relaxed again in LDA, in our DFT code, with steps from PET-MAD (94 atoms): 462 s on 8 vCPUs (Intel Xeon).", "LDA relaxations and responses to fields and strains, for 2 phases, in our DFT code (94 atoms): 530 s on 16 vCPUs (AMD EPYC).", "HSE06 relaxations and responses to fields and strains, for 3 phases, in our DFT code (94 atoms): 17,013 s on 16 vCPUs (Intel Xeon)."]}